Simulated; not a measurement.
{"formula": "Gd2YN3", "space_group": "P-3m1", "property": "plasma frequency and Fermi velocity", "method": {"name": "r²SCAN", "program": "The DFT code and BoltzTraP2 26.3.1", "known_error": "In our tests on 28 metals, its plasma frequencies missed the measured ones by 13% in the median and were mostly too high, most of all in the magnets Fe and FeSn, at 1.7 and 2.6 times the measured."}, "notes": ["These are the figures of the magnetic order that is given, and can change much with that order.", "The remaining notes are on the crystal's structure and ground state.", "r²SCAN can choose the wrong magnetic order in a metal."], "caution": "Some of these results are doubtful; see the notes after them.", "structure": {"cell": {"a": 3.499, "c": 8.574}, "sites": [["Gd", "2d", "1/3", "2/3", 0.3319], ["Y", "1a", 0, 0, 0], ["N", "1b", 0, 0, 0.5], ["N", "2d", "1/3", "2/3", 0.8361]], "relaxed_in": "r²SCAN", "starting_structure": "a calculated one from the Open Quantum Materials Database"}, "values": {"plasma_frequency_eV": null, "rms_fermi_velocity_1e5_m_per_s": null, "resistivity_times_mean_free_path_1e-16_ohm_m2": null, "spin_polarisation_of_current_percent": null}, "ground_state": {"method": "r²SCAN", "program": "dft", "energy_above_hull_meV_per_atom": 3, "magnetic_order": "ferromagnetic", "kind_of_order_is_decided_in_this_method": false}, "notes_on_the_results": {"notes": ["BoltzTraP2 interpolated the bands from 1593 irreducible k-points. The sums over the Fermi surface are at 300 K, without spin–orbit coupling. The plasma frequency is Drude's, unscreened. All electrons are taken to have one mean free path λ, which isn't calculated. Correlations that make electrons heavier are left out. The figures below failed a check, so they are only a guide, and aren't given as values.", "The plasma frequency is 0.64 eV in all directions. The root-mean-square velocity is 3.84 × 10⁵ m/s.", "The resistivity times λ is 518 × 10⁻¹⁶ Ω m² in the ab plane and 524 along c, with a harmonic mean of 520.", "The mean plasma frequency is 0.64 eV for the majority spin and 0.00 eV for the minority spin, which add in squares. In these sums the two spins have 0.02 and 0.00 states per eV and atom. With one relaxation time, the current's spin polarisation is 100%, in favour of the majority spin.", "With under 0.02 states per eV and atom at the Fermi level the sums are unsure, since the k-meshes may miss or misjudge such small pockets of carriers.", "The remaining notes are on the crystal's structure and ground state.", "The magnetic order is undecided, since the lowest states are too close to rank with confidence.", "The gap depends on the order: in r²SCAN and on the same k-points, another state, with opposed spins and no net moment, has a gap of 0.27 eV.", "The ground state's bands, in r²SCAN, touch or overlap only slightly, and that functional can close a real gap."]}, "run_times": {"this_property": ["r²SCAN single point with band energies, 8 runs (6 atoms, 1,152 k-points, spin-polarised): from 10 s (bands at 96 k-points) to 22 s (bands at 320 k-points) on 16 vCPUs, summing to 1.9 min.", "BoltzTraP2, band interpolation and Boltzmann transport, 4 runs (6 atoms): from 6 s (4 bands, 96 irreducible k-points) to 26 s (5 bands, 1,593 irreducible k-points) on 4 vCPUs (AMD EPYC), summing to 48 s.", "Together these used 33 vCPU-minutes."]}}